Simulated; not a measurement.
{"formula": "Cr2SiO4", "space_group": "Fddd", "property": "relaxed structure and ground state", "method": {"name": "BLYP", "program": "dft", "in_general": "The crystal is relaxed with density functional theory in a plane-wave PAW code, using BLYP, a GGA functional, with spin. DFT starts from a learned potential's guess (PET-MAD or PET-OMat) where that lies near the starting structure, and from the starting structure too where the guess goes far. A few collinear magnetic orders are tried wherever a moment survives, and the relaxation keeps the starting symmetry unless such an order lowers it. All this is at 0 K, for perfectly ordered crystals, without zero-point energy, spin–orbit coupling, a Hubbard U or long-range dispersion forces."}, "structure": {"origin_choice": 2, "cell": {"a": 5.811, "b": 10.403, "c": 11.014}, "sites": [["Cr", "16f", 0.125, 0.5096, 0.125], ["Si", "8a", 0.125, 0.125, 0.125], ["O", "32h", 0.0483, 0.2783, 0.4512]], "relaxed_in": "BLYP", "starting_structure": "a measured one from the Crystallography Open Database", "before_relaxation": {"space_group": "Fddd", "origin_choice": 2, "cell": {"a": 5.701, "b": 9.585, "c": 11.165}, "sites": [["Cr", "16f", 0.125, 0.4815, 0.125], ["Si", "8a", 0.125, 0.125, 0.125], ["O", "32h", 0.0434, 0.2696, 0.4516]]}}, "values": {"volume_Å3_per_atom": 11.89, "density_g_per_cm3": 3.91, "formation_energy_eV_per_atom": -2.092, "band_gap_eV": 1.69, "least_direct_gap_eV": 1.74, "magnetic_order": "antiferromagnetic", "net_spin_moment_μB_per_formula_unit": 0.0, "largest_atomic_spin_moment_μB": 2.6}, "measured": ["Measured at an unlisted temperature: a = 5.701 Å, b = 9.585 Å and c = 11.165 Å (Miletich et al., Physics and Chemistry of Minerals, 1999; COD 9006641). The relaxed volume is 9.1% larger. In the measured cell, the relaxed fractional coordinates put every atom within 0.27 Å of its measured place."], "notes_on_the_results": {"notes": ["Relaxed Cr₂SiO₄: space group Fddd, 14 atoms in the primitive cell, 11.89 Å³ per atom, 3.91 g/cm³", "Neighbours: Cr has 4 O (2 at 2.00 and 2 at 2.08 Å) and 1 Cr at 2.40 Å [CrO₄, with angles of 81, 102, 157 and 169°]. Si has 4 O at 1.65 Å [SiO₄ tetrahedron, angles 105 to 119°]. O has 1 Si at 1.65 Å and 2 Cr at 2.00 and 2.08 Å. The shortest Cr–Si distance is 3.14 Å.", "Formation energy: −2.092 eV per atom, from antiferromagnetic bcc Cr (space group Im-3m), Si (space group Fd-3m) and O₂ molecules.", "Magnetism: antiferromagnetic, with no net moment. Spins are opposed in all of the Cr–Cr pairs at 2.40 Å and in all at 3.12 Å. The spins form alternating (011) layers, 1.8 to 2.0 Å apart. The moments within atomic spheres, whose radii are about 0.4 of each atom's shortest bond and so grow with it, are Cr ±2.60 μB.", "This is the lowest state found from 24 collinear starts. On one structure close to the final one, rougher runs with fewer k-points give the states these energies in meV per Cr, by the share of Cr–Cr pairs that are opposed: this order (all at 2.40 Å and all at 3.12 Å), −443; all at 2.40 Å and 3/4 at 3.12 Å, −435; all at 2.40 Å and half at 3.12 Å, −427; all at 2.40 Å and 1/4 at 3.12 Å, −420; parallel, 0. With each relaxed and with the full k-points, this state lies 320 meV per Cr below parallel spins. The list leaves out further states, from −412 up.", "Band gap (BLYP): 1.69 eV, indirect, from Γ to a point near k = (0.6, 0, 0.5). The least direct gap is 1.74 eV, at Γ. Here k is in the reciprocal axes of the conventional cell."]}, "run_times": {"this_calculation": ["BLYP single point, 23 runs (spin-polarised): from 5 s (14 atoms, 135 k-points, light settings) to 38 s (14 atoms, 240 k-points) on 4 vCPUs, summing to 5.2 min.", "BLYP single point, 9 runs (28 atoms, spin-polarised, light settings): from 4 s (48 k-points) to 14 s (108 k-points) on 16 vCPUs, summing to 71 s.", "BLYP relaxation, 4 runs (spin-polarised): from 7 s (28 atoms, 32 k-points, 2 steps) to 17 s (28 atoms, 24 k-points, 9 steps) on 16 vCPUs (Intel Xeon), summing to 46 s.", "BLYP relaxation, 4 runs (14 atoms, spin-polarised): from 8 s (4×4×4 k-mesh, 2 steps) to 43 s (63 k-points, 9 steps) on 4 vCPUs, summing to 86 s.", "BLYP single point with band energies (14 atoms, 240 k-points, bands at 90 k-points, spin-polarised): 13 s on 16 vCPUs (AMD EPYC).", "BLYP single point with band energies (14 atoms, 240 k-points, bands at 28 k-points, spin-polarised): 35 s on 4 vCPUs (Intel Xeon).", "Together these used 64 vCPU-minutes."]}}